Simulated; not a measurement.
{"formula": "Na6CoSe4", "space_group": "P6_3mc", "property": "altermagnetism and spin splitting", "method": {"name": "r²SCAN", "program": "dft", "known_error": "Its classing of a given order agreed with a second analysis for all 137 antiferromagnets in our tests, and r²SCAN overstated the largest splitting by 40% in the one metal that we set against photoemission (Yang et al., arXiv:2405.12575)."}, "notes": ["In the calculated order, spins are opposed in all of the Co–Co pairs at 6.42 Å and in none at 7.13 Å. The real crystal's pattern can be another.", "The remaining notes are on the crystal's structure and ground state.", "r²SCAN can choose the wrong magnetic order, or give one to a crystal that really has none."], "caution": "Some of these results are doubtful; see the notes after them.", "values": {"is_altermagnet": true, "largest_spin_moment_within_a_sphere_μB": 2.38, "wave_type": "g", "mean_splitting_in_the_top_1_eV_of_filled_states_eV": 0.005, "mean_splitting_in_the_bottom_1_eV_of_empty_states_eV": 0.001, "largest_splitting_in_those_filled_states_eV": 0.053, "is_clearly_below_other_sorts_of_order": false, "best_other_order_less_best_altermagnet_meV_per_magnetic_atom": -0.6}, "structure": {"cell": {"a": 9.256, "c": 7.134}, "sites": [["Na", "6c", 0.1482, 0.8518, 0], ["Na", "6c", 0.471, 0.529, 0.3265], ["Co", "2b", "1/3", "2/3", 0.71], ["Se", "2b", "1/3", "2/3", 0.0527], ["Se", "6c", 0.1884, 0.8116, 0.6021]], "relaxed_in": "r²SCAN", "starting_structure": "a calculated one from the Materials Project"}, "ground_state": {"method": "r²SCAN", "program": "dft", "energy_above_hull_meV_per_atom": 0, "magnetic_order": "antiferromagnetic"}, "notes_on_the_results": {"notes": ["These values belong to the calculated collinear order, which may well not be the real one, and another order would have others. With no atom moved, an order that alternates from cell to cell lies 0.6 meV per Co lower than the order that the search found.", "It is an altermagnet, of g-wave type. No translation or inversion takes one spin's atoms to the other's, but a sixfold screw rotation does. So the two spins' bands are split, with a sign that changes across four surfaces through Γ. Of the orders that were searched, the best that isn't an altermagnet lies within 0.5 meV per Co of it, which is too close to rank. An order that alternates from cell to cell is no altermagnet. For each of the 3 distinct ways to double the cell, the one that is most like this order was also run, with no atom moved from this order's own relaxed structure. The lowest of those, which alternates across the (100) planes, lies 0.6 meV per Co lower. The energy that is given for the best other order counts the lowest of the doubled cells too.", "The splittings leave out spin–orbit coupling, and are between each band and the same band of the other spin at its k-point. A mean splitting is over a mesh of 251 k-points that is skewed to keep off the planes where symmetry allows no splitting. The largest splitting found in the top 1 eV of the filled states is 0.053 eV, between −0.88 and −0.83 eV from the valence top, at a point near k = (0.22, 0.02, 0.27). Bands are paired in order of energy, which understates a splitting where they cross. Here k is in the reciprocal axes of the conventional cell.", "The remaining notes are on the crystal's structure and ground state.", "Without a U, the gap in r²SCAN of a compound with moments on an open d shell can be several times too narrow."]}, "run_times": {"this_property": ["r²SCAN single point with band energies (22 atoms, 96 k-points, bands at 125 k-points, spin-polarised): 2.1 min on 16 vCPUs (AMD EPYC).", "r²SCAN single point, 4 runs (spin-polarised): from 18 s (22 atoms, 4×4×4 k-mesh) to 46 s (44 atoms, 32 k-points) on 16 vCPUs (AMD EPYC), summing to 2.2 min.", "Together these used 69 vCPU-minutes."]}}